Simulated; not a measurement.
{"formula": "C9H7ClN2O2", "space_group": "P-1", "property": "orbital make-up of the electronic states", "method": {"name": "r²SCAN+rVV10, with Löwdin's projections of the states", "program": "our DFT code", "known_error": "In our tests on 61 crystals, our DFT code and VASP agreed within 0.05 eV on a centre and 1 point on a share nine times in ten, but another choice of orbitals often changes a share by 10 to 60% of itself, and typically moves a centre by 0.1 eV, or by 0.3 for an early metal's d and 0.7 for a metal's p."}, "notes": ["Our DFT code projects the states on free atoms' orbitals, made orthogonal by Löwdin's method, and our own script averages over energy, so counts and shares are approximate.", "A shell's centre is the mean energy of the middle 80% of its filled states, over all its element's atoms, and its marks are the means around their 10% and 90% points. Its count includes its share of the bonds, so a formally empty shell has one too.", "What a shell has below the lowest energy that is counted, as in the 2s bands of N, O and F, is left out, so its count can be short.", "Energies are from the valence-band top, and states are counted down to −12 eV. A shell may have gaps between its marks, so its centre is a mean and needn't be a level. Weight in a distant band can pull a mark far out, and the centre too.", "The shares of the highest filled and the lowest empty state are means over any states that are degenerate with them. Those within 0.3 eV can differ, since a flatter band nearby can outweigh that state.", "The rest of the states lies in shells that aren't named, such as most elements' outer s, or in no orbital, as between the atoms."], "caution": "The crystal's structure or ground state is in some doubt; see the notes after the results.", "structure": {"cell": {"a": 5.966, "b": 8.255, "c": 10.131, "alpha": 114.44, "beta": 95.24, "gamma": 97.87}, "sites": [["C", "2i", 0.0032, 0.3349, 0.2928], ["C", "2i", 0.0334, 0.7433, 0.6069], ["C", "2i", 0.1868, 0.7, 0.8165], ["C", "2i", 0.2291, 0.3006, 0.9231], ["C", "2i", 0.2346, 0.4021, 0.0499], ["C", "2i", 0.2404, 0.5258, 0.2033], ["C", "2i", 0.2425, 0.8536, 0.6195], ["C", "2i", 0.3904, 0.8089, 0.8287], ["C", "2i", 0.4168, 0.8874, 0.7307], ["H", "2i", 0.114, 0.6122, 0.2096], ["H", "2i", 0.1707, 0.6414, 0.8938], ["H", "2i", 0.2245, 0.2144, 0.8099], ["H", "2i", 0.2597, 0.9117, 0.5421], ["H", "2i", 0.334, 0.458, 0.3784], ["H", "2i", 0.4088, 0.6149, 0.2476], ["H", "2i", 0.4685, 0.1667, 0.086], ["O", "2i", 0.0988, 0.2163, 0.5953], ["O", "2i", 0.333, 0.3754, 0.5232], ["N", "2i", 0.141, 0.2839, 0.5098], ["N", "2i", 0.2032, 0.437, 0.2989], ["Cl", "2i", 0.3263, 0.9697, 0.2466]], "relaxed_in": "r²SCAN+rVV10", "starting_structure": "a measured one from the Crystallography Open Database"}, "values": {"filled_shells": {"C 2p": {"electrons_per_atom": 2.7, "centre_eV": -5.1, "lower_mark_eV": -9.3, "upper_mark_eV": -1.5}, "H 1s": {"electrons_per_atom": 0.6, "centre_eV": -6.58, "lower_mark_eV": -9.7, "upper_mark_eV": -3.7}, "O 2p": {"electrons_per_atom": 4.4, "centre_eV": -4.11, "lower_mark_eV": -8.9, "upper_mark_eV": -1.8}, "N 2p": {"electrons_per_atom": 2.7, "centre_eV": -6.75, "lower_mark_eV": -9.5, "upper_mark_eV": -1.1}, "Cl 3p": {"electrons_per_atom": 5.1, "centre_eV": -3.61, "lower_mark_eV": -6.9, "upper_mark_eV": -2.1}}, "shares_within_0.3_eV_of_the_valence_band_top_percent": {"C 2p": 50, "N 2p": 29, "Cl 3p": 11, "O 2p": 7, "H 1s": 1, "the rest": 2}, "shares_within_0.3_eV_of_the_conduction_band_bottom_percent": {"O 2p": 36, "C 2p": 31, "N 2p": 29, "H 1s": 1, "the rest": 3}, "shares_of_the_highest_filled_state_percent": {"C 2p": 47, "N 2p": 31, "Cl 3p": 10, "O 2p": 8, "H 1s": 1, "the rest": 2}, "shares_of_the_lowest_empty_state_percent": {"O 2p": 36, "C 2p": 32, "N 2p": 28, "the rest": 3}}, "ground_state": {"method": "r²SCAN+rVV10", "program": "our DFT code", "energy_above_hull_meV_per_atom": 522, "magnetic_order": "none"}, "notes_on_the_results": {"notes": ["The remaining notes are on the crystal's structure and ground state.", "Its volume ends 7% smaller than in the measured structure from which it began. The calculation leaves out thermal and zero-point expansion.", "In our tests on crystals of molecules, so narrow a gap in r²SCAN+rVV10 was typically 25 to 40% narrower than HSE06's, which may itself be too narrow."]}, "run_times": {"this_property": ["Our DFT code, r²SCAN+rVV10 single point with density of states (42 atoms, 60 k-points, 480-point k-mesh for the density of states): 99 s on 16 vCPUs (AMD EPYC)."]}}